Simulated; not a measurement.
{"formula": "Sc6Mg5Al", "space_group": "Cmmm", "property": "plasma frequency and Fermi velocity", "method": {"name": "r²SCAN", "program": "The DFT code and BoltzTraP2 26.3.1", "known_error": "In our tests on 28 metals, its plasma frequencies missed the measured ones by 13% in the median and were mostly too high, most of all in the magnets Fe and FeSn, at 1.7 and 2.6 times the measured."}, "notes": ["BoltzTraP2 interpolated the bands from 2290 irreducible k-points. The sums over the Fermi surface are at 300 K, without spin–orbit coupling. The plasma frequency is Drude's, unscreened. All electrons are taken to have one mean free path λ, which isn't calculated. Correlations that make electrons heavier are left out."], "values": {"plasma_frequency_eV": 3.23, "rms_fermi_velocity_1e5_m_per_s": 3.02, "resistivity_times_mean_free_path_1e-16_ohm_m2": 15.5, "lowest_plasma_frequency_eV": 2.94, "highest_plasma_frequency_eV": 3.6, "resistivity_times_mean_free_path_along_best_axis_1e-16_ohm_m2": 12.6, "resistivity_times_mean_free_path_along_worst_axis_1e-16_ohm_m2": 18.8}, "structure": {"cell": {"a": 5.024, "b": 15.094, "c": 7.109}, "sites": [["Sc", "4k", 0, 0, 0.26], ["Sc", "8n", 0, 0.3382, 0.2566], ["Mg", "2b", 0.5, 0, 0], ["Mg", "4i", 0, 0.1681, 0], ["Mg", "4j", 0, 0.1707, 0.5], ["Al", "2c", 0.5, 0, 0.5]], "relaxed_in": "r²SCAN", "starting_structure": "a calculated one from the Alexandria database"}, "ground_state": {"method": "r²SCAN", "program": "dft", "energy_above_hull_meV_per_atom": 1, "magnetic_order": "none"}, "notes_on_the_results": {"notes": ["The plasma frequency is 3.60 eV along a, 3.13 along b and 2.94 along c, with a root mean square of 3.23. On their own k-mesh, these sums have 0.99 states per eV and atom at the Fermi level.", "The resistivity times λ is 12.6 × 10⁻¹⁶ Ω m² along a, 16.6 along b and 18.8 along c, with a harmonic mean of 15.5."]}, "run_times": {"this_property": ["r²SCAN single point with band energies, 10 runs (12 atoms, 162 k-points): from 8 s (bands at 60 k-points) to 36 s (bands at 1,145 k-points) on 16 vCPUs (AMD EPYC), summing to 3.2 min.", "BoltzTraP2, band interpolation and Boltzmann transport, 5 runs (12 atoms, 8 bands): from 3 s (60 irreducible k-points) to 34 s (2,290 irreducible k-points) on 4 vCPUs (AMD EPYC), summing to 49 s.", "Together these used 55 vCPU-minutes."]}}